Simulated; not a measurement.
{"formula": "Sc2RhGa3", "space_group": "P6_3/mmc", "property": "optical response and colour of a metal", "method": {"name": "r²SCAN", "program": "dft", "known_error": "In our tests on 21 metals, its reflectance near 633 nm missed the measured one by 4 percentage points in the median, but by 19 to 28 in copper, TiN and AuAl₂, and in an earlier test by 38 in VN."}, "notes": ["The spectrum is that of independent particles, without local fields or spin–orbit coupling. The free electrons' damping isn't calculated, but taken as 0.1 eV. The transitions between bands are smeared by 0.1 eV, and their lifetimes, which would smooth peaks and dips, are left out.", "A reflectance is a flat surface's at normal incidence, and the colour is that of its mirror reflection in daylight. They and ε are means over polarisations. The film is free-standing and has that mean ε, and the sunlight is AM1.5G. The sphere is far smaller than the wavelength, and a value for a range is a mean over photon energy.", "These are the figures of the magnetic order that is given, and can change much with that order. The plasma energy and colour can be far off if the moments are false.", "The lowest plasmon is taken as the first energy at which ε₁ rises through zero with an ε₂ under 2, or under 5 if that zero is sharp. The strongest peak of energy loss can lie far higher. Over 8 eV ε₁ often grazes zero, so the plasmon can be many eV wide, and another zero could have counted. Its energy hasn't been tested against measurement."], "caution": "The crystal's structure or ground state is in some doubt; see the notes after the results.", "structure": {"cell": {"a": 5.26, "c": 8.326}, "sites": [["Sc", "4f", "1/3", "2/3", 0.0555], ["Rh", "2a", 0, 0, 0], ["Ga", "6h", 0.8312, 0.6624, 0.25]], "relaxed_in": "r²SCAN", "starting_structure": "a calculated one from the Open Quantum Materials Database"}, "values": {"unscreened_plasma_energy_of_free_electrons_eV": 2.0, "least_unscreened_plasma_energy_over_polarisations_eV": 1.55, "polarisation_of_plasmon_and_onset": "along c", "lowest_plasmon_eV": 16.23, "interband_onset_eV": null, "reflectance_percent": {"450 nm": 45, "550 nm": 54, "633 nm": 52, "650 nm": 52}, "permittivity_at_633_nm": {"ε1": 4.7, "ε2": 22}, "interband_ε2": {"0.5 eV": 49, "0.75 eV": 43, "1 eV": 34, "1.25 eV": 30, "1.5 eV": 32, "2 eV": 23, "3 eV": 13, "5 eV": 10}, "colour_CIELAB": {"L*": 77, "a*": 0, "b*": 8, "C*": 8}, "sunlight_absorbed_by_an_opaque_piece_percent": 46, "daylight_through_a_10_nm_film_percent": 23, "width_of_hyperbolic_range_eV": 0.0, "absorption_of_a_small_sphere_in_water_um2_per_um3": {"400 to 700 nm": 14, "700 to 1350 nm": 4.3}, "mean_interband_ε2_from_800_to_2500_nm": 38}, "ground_state": {"method": "r²SCAN", "program": "dft", "energy_above_hull_meV_per_atom": 36, "magnetic_order": "ferrimagnetic", "kind_of_order_is_decided_in_this_method": false}, "notes_on_the_results": {"notes": ["The free electrons' plasma energy is 2.00 eV (1.5 across c and 2.7 along c). The plasmon is given for light polarised along c, where the crystal conducts best. That polarisation's ε₁ first rises through zero at 0.28 eV, but with an ε₂ of 36 that is too damped to count as a plasmon. The lowest zero that is sharp, or has little loss, is the plasmon at 16.23 eV.", "Up to 8 eV, the mean ε₂ of the transitions between bands has a local peak of 56 at 0.6 eV. For light polarised along c, the ε₂ of the transitions between bands is already over 1 at 0.3 eV, the lowest energy that is looked at, so no onset is given. A clear window, in which it stays under 1 just above the plasmon, is looked for only where the plasmon lies under 5 eV.", "At 633 nm, depending on the polarisation, it reflects 54% across c and 49% along c, a contrast of 4 points by the unrounded values.", "The absorption of a small sphere of it in water has no strong, clear peak between 0.5 and 5 eV, but rises to 53 μm² per μm³ by 5 eV. The sphere's plasmon needs ε₁ near −3.5 and a small ε₂.", "From 0.64 eV to 1.12 eV, ε₁ is negative for one polarisation and positive for another, and that is the widest of several such stretches. But to count as hyperbolic it has to be larger in size than ε₂ in both, and no such range is 0.05 eV wide. Within that stretch it comes nearest at 0.80 eV, where ε is 32 + 38i across c and −13 + 51i along c.", "The remaining notes are on the crystal's structure and ground state.", "The magnetic order is undecided, since the lowest states are too close to rank with confidence. DFT often gives a metal weak moments that the real one lacks, so this one's may not be real."]}, "run_times": {"this_property": ["r²SCAN single point with independent-particle optics (12 atoms, 600 k-points, 170 bands, k·p interpolation between the k-points, spin-polarised): 77 s on 16 vCPUs (AMD EPYC)."]}}